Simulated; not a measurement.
{"formula": "La2O2Te", "space_group": "I4/mmm", "property": "self-trapping of a carrier as a small polaron", "of": {"carrier": "electron"}, "method": {"name": "r²SCAN supercell at one k-point, searched from several distortions in PBEsol, with the carrier's self-interaction avoided by taking its energy from an orbital of the distorted, neutral cell and its forces from a run with a twentieth of it, and corrected for the cell's size", "program": "VASP 6.6.1, with our DFT code for the permittivities, and pydefect 0.10.1 for the correction", "known_error": "In 34 cases in oxides and halides, of which only three were free holes, it agreed with measurement on whether a carrier traps itself."}, "notes": ["The values leave out spin–orbit coupling.", "The remaining notes are on the crystal's structure and ground state.", "The gap in r²SCAN is typically 20 to 30% too narrow, by our tests.", "With spin–orbit coupling a gap in r²SCAN is usually too narrow, so it needn't be nearer the real one than the gap without."], "caution": "Some of these results are doubtful; see the notes after them.", "values": {"trapping_energy_eV": null}, "structure": {"cell": {"a": 4.131, "c": 13.159}, "sites": [["La", "4e", 0, 0, 0.3409], ["O", "4d", 0, 0.5, 0.25], ["Te", "2a", 0, 0, 0]], "relaxed_in": "r²SCAN", "starting_structure": "a measured one from the Crystallography Open Database"}, "ground_state": {"method": "r²SCAN", "program": "our DFT code", "energy_above_hull_meV_per_atom": 0, "magnetic_order": "none"}, "notes_on_the_results": {"notes": ["The supercell has 60 atoms, and its images lie 11.7 Å apart. In that cell, at one mean-value k-point, away from Γ, VASP relaxed two starting distortions with PBEsol, and then with r²SCAN the lowest that stayed localised. In r²SCAN, at that k-point, the undistorted cell's lowest empty orbital is 89% on La and 6% on Te, counting only what lies within spheres about the atoms, which would miss much of it if it is s-like. The electron's level is the energy of the lowest empty orbital of the distorted, neutral cell.", "Self-trapping energy: not settled, since the electron is bound by 0.12 eV on La, whose empty 4f levels r²SCAN puts too low, so neither the site nor the energy can be trusted.", "In the lowest state whose relaxation finished in r²SCAN, the electron gains 0.12 eV over a free one at the conduction-band bottom, and its level lies 0.66 eV below that edge. In this small cell the electron is on the verge of spreading out, so these numbers are for the lowest-energy structure in which it stayed localised. The true polaron may be a little wider, with a slightly different energy, and its level's depth is less certain than usual. These numbers, and the structure below, are only for information and may be wrong.", "The carrier is shared by two La, which close from 4.19 to 3.89 Å and hold 39% of its orbital each.", "These energies already include pydefect's correction for the cell's small size, mostly for the ions' polarisation beyond it. It lowers the electron's energy by 0.20 eV and deepens its level by 0.39 eV, but those parts depend on the supercell. The correction uses a high-frequency permittivity of 5.6 to 6.5 by axis, and a static permittivity of 16 to 24 by axis."]}, "run_times": {"this_property": ["Our DFT code, r²SCAN single point (5 atoms, 100 k-points): 5 s on 4 vCPUs (AMD EPYC).", "Our DFT code, r²SCAN DFPT Γ-point phonons, permittivity and Born charges with their ground state (5 atoms, 147 k-points, further k-points of its own for the field's response): 46 s on 4 vCPUs (AMD EPYC).", "pydefect, finite-size charge corrections, 3 runs: 2 to 3 s each on 4 vCPUs (AMD EPYC), summing to 7 s."]}}